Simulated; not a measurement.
{"series": "A film of polar (Pca2₁) HfO₂ (001), 8 cation planes thick, at the polar bulk's lattice, between two like electrodes, with 1/2 O removed for each outermost cation at the top face", "what_changes": "both electrodes", "about": "These values are gathered from the members' own records, and the series may have further members that aren't given here. A pair of members is compared in the methods that have both. The methods disagree on it if two put it in opposite orders, each by more than any stated margin, and it's otherwise too close to tell if one is within that margin. Signs are counted likewise. A percentage is null where the mean size is within the margin. Agreement between methods doesn't show that they're right.", "quantities": [{"quantity": "the electron barrier at the top electrode, with the polarisation pointing towards it, with HSE06's band edges, in eV", "methods_and_checks": ["Each is a shorted, periodic stack at 0 K, relaxed in r²SCAN+rVV10 in VASP from one domain, with interfaces that the learned potential PET-MAD proposed. The other methods are single points on that structure. The electrodes are strained onto the film, by amounts and in cells that can differ between members. An alloy is one ordered arrangement. A stack with an electrode of pure Fe, Co or Ni has collinear spin, and any other has no spin, even if it's magnetic. A barrier is the distance from the Fermi level to the film's band edge, extrapolated to its outermost cations along the straight line of the electrostatic potential at its middle's atoms, whose slope is the field. In a polar (001) fluorite that line is fitted with a tail from each face, which falls to 31% a plane, so its field is the one that the middle would have without the faces' distortions. The values with HSE06's edges are r²SCAN+rVV10's, moved by HSE06's shift of the edge in the film's bulk, so for one bulk their changes are r²SCAN+rVV10's own. These ideal interfaces miss our marks against measured ones, which are rough, oxidised and full of defects. Our 52 barriers with HSE06's edges are a mean of 0.6 eV (28%) off, counting three that we couldn't calculate as wholly wrong, and their changes between electrodes 0.47 eV (94%), with 71% of signs right. In GaN the Fermi level always came out too near the valence band, by up to 1.2 eV. In our own tests, HSE06 in the whole stack differed from its edges alone by a mean of 0.15 eV, and by up to 0.7 (25%). An electrode twice as thick moved two stacks' barriers by up to 0.07 eV (3%), and Quantum ESPRESSO matched VASP's PBEsol barriers to a mean of 0.01 eV (under 1%). Faces of nearly the same energy can have very different barriers, and the search can miss a lower one. Between HfO₂, Hf₀.₅Zr₀.₅O₂ and ZrO₂ on one electrode, beyond the usual shift between those films, 30% of the barriers differed by over 0.25 eV (14% of their mean), and the worst by 2.5 eV, which can reverse the change on switching. So such a difference may come from the face that was found, and not from the film or electrode."], "members": [{"member": "Mo(110)", "note": "Its cell has 79 Å², with an electrode strained by up to 2%. The film is reconstructed at the face that the polarisation points towards, which can move a barrier by several tenths of an eV. It has doubts on the k-mesh.", "HSE06's edges on r²SCAN+rVV10's line-up": 1.41}, {"member": "Ti-ended TiN(111)", "note": "Its cell has 79 Å², with an electrode strained by up to 1%. The film is reconstructed at the face that the polarisation points towards, which can move a barrier by several tenths of an eV. It has doubts on spin and a barrier that electrons in the film probably pin.", "HSE06's edges on r²SCAN+rVV10's line-up": 0.77}, {"member": "W(110)", "note": "Its cell has 79 Å², with an electrode strained by up to 2%. The film is reconstructed at the face that the polarisation points towards, which can move a barrier by several tenths of an eV.", "HSE06's edges on r²SCAN+rVV10's line-up": 1.91}]}, {"quantity": "the electron barrier at the top electrode, with the polarisation pointing towards it, in eV", "methods_and_checks": ["Each is a shorted, periodic stack at 0 K, relaxed in r²SCAN+rVV10 in VASP from one domain, with interfaces that the learned potential PET-MAD proposed. The other methods are single points on that structure. The electrodes are strained onto the film, by amounts and in cells that can differ between members. An alloy is one ordered arrangement. A stack with an electrode of pure Fe, Co or Ni has collinear spin, and any other has no spin, even if it's magnetic. A barrier is the distance from the Fermi level to the film's band edge, extrapolated to its outermost cations along the straight line of the electrostatic potential at its middle's atoms, whose slope is the field. In a polar (001) fluorite that line is fitted with a tail from each face, which falls to 31% a plane, so its field is the one that the middle would have without the faces' distortions. These ideal interfaces miss our marks against measured ones, which are rough, oxidised and full of defects. Our 52 barriers with HSE06's edges are a mean of 0.6 eV (28%) off, counting three that we couldn't calculate as wholly wrong, and their changes between electrodes 0.47 eV (94%), with 71% of signs right. In GaN the Fermi level always came out too near the valence band, by up to 1.2 eV. In our own tests, HSE06 in the whole stack differed from its edges alone by a mean of 0.15 eV, and by up to 0.7 (25%). An electrode twice as thick moved two stacks' barriers by up to 0.07 eV (3%), and Quantum ESPRESSO matched VASP's PBEsol barriers to a mean of 0.01 eV (under 1%). Faces of nearly the same energy can have very different barriers, and the search can miss a lower one. Between HfO₂, Hf₀.₅Zr₀.₅O₂ and ZrO₂ on one electrode, beyond the usual shift between those films, 30% of the barriers differed by over 0.25 eV (14% of their mean), and the worst by 2.5 eV, which can reverse the change on switching. So such a difference may come from the face that was found, and not from the film or electrode."], "members": [{"member": "Mo(110)", "note": "Its cell has 79 Å², with an electrode strained by up to 2%. The film is reconstructed at the face that the polarisation points towards, which can move a barrier by several tenths of an eV. It has doubts on the k-mesh.", "r²SCAN+rVV10": 0.99, "LDA": 0.76, "RPBE": 0.92, "TASK": 1.32}, {"member": "Ti-ended TiN(111)", "note": "Its cell has 79 Å², with an electrode strained by up to 1%. The film is reconstructed at the face that the polarisation points towards, which can move a barrier by several tenths of an eV. It has doubts on spin and a barrier that electrons in the film probably pin.", "r²SCAN+rVV10": 0.35, "PBEsol": 0.35, "LDA": 0.34, "RPBE": 0.35, "TASK": 0.39}, {"member": "W(110)", "note": "Its cell has 79 Å², with an electrode strained by up to 2%. The film is reconstructed at the face that the polarisation points towards, which can move a barrier by several tenths of an eV.", "r²SCAN+rVV10": 1.49, "PBEsol": 1.26, "LDA": 1.18, "RPBE": 1.38, "TASK": 1.89}]}, {"quantity": "the electron barrier at the top electrode, with the polarisation pointing away from it, with HSE06's band edges, in eV"}, {"quantity": "the electron barrier at the top electrode, with the polarisation pointing away from it, in eV"}, {"quantity": "the upward polarisation in the film's middle, as a share of the bulk's at the same strain, after relaxing from the upward state", "methods_and_checks": ["Each is a shorted, periodic stack at 0 K, relaxed in r²SCAN+rVV10 in VASP from one domain, with interfaces that the learned potential PET-MAD proposed. The other methods are single points on that structure. The electrodes are strained onto the film, by amounts and in cells that can differ between members. An alloy is one ordered arrangement. A stack with an electrode of pure Fe, Co or Ni has collinear spin, and any other has no spin, even if it's magnetic. The barriers' changes on switching also miss our mark. Eight are a mean of 0.7 eV (130%) from measured ones, which is worse than guessing no change. SrRuO₃'s screening length on BaTiO₃ is 2.1 and 3.4 times two measured ones. An electrode twice as thick moved two stacks' changes by 0.05 eV (14 and 10%). Faces of nearly the same energy can have very different barriers, and the search can miss a lower one. Between HfO₂, Hf₀.₅Zr₀.₅O₂ and ZrO₂ on one electrode, beyond the usual shift between those films, 30% of the barriers differed by over 0.25 eV (14% of their mean), and the worst by 2.5 eV, which can reverse the change on switching. So such a difference may come from the face that was found, and not from the film or electrode."], "members": [{"member": "Mo(110)", "note": "Its cell has 79 Å², with an electrode strained by up to 2%. The film is reconstructed at the face that the polarisation points towards, which can move a barrier by several tenths of an eV. It has doubts on the k-mesh.", "r²SCAN+rVV10": 0.88}, {"member": "Ti-ended TiN(111)", "note": "Its cell has 79 Å², with an electrode strained by up to 1%. The film is reconstructed at the face that the polarisation points towards, which can move a barrier by several tenths of an eV. It has doubts on spin and a barrier that electrons in the film probably pin.", "r²SCAN+rVV10": 0.88}, {"member": "W(110)", "note": "Its cell has 79 Å², with an electrode strained by up to 2%. The film is reconstructed at the face that the polarisation points towards, which can move a barrier by several tenths of an eV.", "r²SCAN+rVV10": 0.95}]}, {"quantity": "the downward polarisation in the film's middle, as a share of the bulk's at the same strain, after relaxing from the downward state", "methods_and_checks": ["Each is a shorted, periodic stack at 0 K, relaxed in r²SCAN+rVV10 in VASP from one domain, with interfaces that the learned potential PET-MAD proposed. The other methods are single points on that structure. The electrodes are strained onto the film, by amounts and in cells that can differ between members. An alloy is one ordered arrangement. A stack with an electrode of pure Fe, Co or Ni has collinear spin, and any other has no spin, even if it's magnetic. The barriers' changes on switching also miss our mark. Eight are a mean of 0.7 eV (130%) from measured ones, which is worse than guessing no change. SrRuO₃'s screening length on BaTiO₃ is 2.1 and 3.4 times two measured ones. An electrode twice as thick moved two stacks' changes by 0.05 eV (14 and 10%). Faces of nearly the same energy can have very different barriers, and the search can miss a lower one. Between HfO₂, Hf₀.₅Zr₀.₅O₂ and ZrO₂ on one electrode, beyond the usual shift between those films, 30% of the barriers differed by over 0.25 eV (14% of their mean), and the worst by 2.5 eV, which can reverse the change on switching. So such a difference may come from the face that was found, and not from the film or electrode."], "members": [{"member": "Mo(110)", "note": "Its cell has 79 Å², with an electrode strained by up to 2%. The film is reconstructed at the face that the polarisation points towards, which can move a barrier by several tenths of an eV. It has doubts on the k-mesh.", "r²SCAN+rVV10": 1.08}, {"member": "Ti-ended TiN(111)", "note": "Its cell has 79 Å², with an electrode strained by up to 1%. The film is reconstructed at the face that the polarisation points towards, which can move a barrier by several tenths of an eV. It has doubts on spin and a barrier that electrons in the film probably pin.", "r²SCAN+rVV10": 0.99}, {"member": "W(110)", "note": "Its cell has 79 Å², with an electrode strained by up to 2%. The film is reconstructed at the face that the polarisation points towards, which can move a barrier by several tenths of an eV.", "r²SCAN+rVV10": 1.07}]}, {"quantity": "the top electrode's electron barrier with the polarisation pointing away from it, less that with it pointing towards it, in eV"}, {"quantity": "the top electrode's effective screening length, in Å"}, {"quantity": "the built-in voltage, as the top's electron barrier less the bottom's at no displacement field, in V"}, {"quantity": "the energy polarised upwards less downwards, in J/m²", "methods_and_checks": ["Each is a shorted, periodic stack at 0 K, relaxed in r²SCAN+rVV10 in VASP from one domain, with interfaces that the learned potential PET-MAD proposed. The other methods are single points on that structure. The electrodes are strained onto the film, by amounts and in cells that can differ between members. An alloy is one ordered arrangement. A stack with an electrode of pure Fe, Co or Ni has collinear spin, and any other has no spin, even if it's magnetic. These energies have no measured values to be checked against. Faces of nearly the same energy can have very different barriers, and the search can miss a lower one. Between HfO₂, Hf₀.₅Zr₀.₅O₂ and ZrO₂ on one electrode, beyond the usual shift between those films, 30% of the barriers differed by over 0.25 eV (14% of their mean), and the worst by 2.5 eV, which can reverse the change on switching. So such a difference may come from the face that was found, and not from the film or electrode."], "members": [{"member": "Mo(110)", "note": "Its cell has 79 Å², with an electrode strained by up to 2%. The film is reconstructed at the face that the polarisation points towards, which can move a barrier by several tenths of an eV. It has doubts on the k-mesh.", "r²SCAN+rVV10": 0.29, "PBEsol": 0.24, "LDA": 0.21, "RPBE": 0.3}, {"member": "Ti-ended TiN(111)", "note": "Its cell has 79 Å², with an electrode strained by up to 1%. The film is reconstructed at the face that the polarisation points towards, which can move a barrier by several tenths of an eV. It has doubts on spin and a barrier that electrons in the film probably pin.", "PBEsol": -0.11, "LDA": -0.19, "RPBE": 0.01}, {"member": "W(110)", "note": "Its cell has 79 Å², with an electrode strained by up to 2%. The film is reconstructed at the face that the polarisation points towards, which can move a barrier by several tenths of an eV.", "r²SCAN+rVV10": 0.25, "PBEsol": 0.21, "LDA": 0.19, "RPBE": 0.29}]}, {"quantity": "the energy of the change, with the film polarised upwards, in eV for each atom or OH added, removed or replaced, against the gases' molecules", "methods_and_checks": ["Each is a shorted, periodic stack at 0 K, relaxed in r²SCAN+rVV10 in VASP from one domain, with interfaces that the learned potential PET-MAD proposed. The other methods are single points on that structure. The electrodes are strained onto the film, by amounts and in cells that can differ between members. An alloy is one ordered arrangement. A stack with an electrode of pure Fe, Co or Ni has collinear spin, and any other has no spin, even if it's magnetic. These energies have no measured values to be checked against. Faces of nearly the same energy can have very different barriers, and the search can miss a lower one. Between HfO₂, Hf₀.₅Zr₀.₅O₂ and ZrO₂ on one electrode, beyond the usual shift between those films, 30% of the barriers differed by over 0.25 eV (14% of their mean), and the worst by 2.5 eV, which can reverse the change on switching. So such a difference may come from the face that was found, and not from the film or electrode."], "members": [{"member": "Mo(110)", "note": "Its cell has 79 Å², with an electrode strained by up to 2%. The film is reconstructed at the face that the polarisation points towards, which can move a barrier by several tenths of an eV. It has doubts on the k-mesh.", "r²SCAN+rVV10": 5.02, "PBEsol": 4.64, "LDA": 5.06, "RPBE": 4.19}, {"member": "Ti-ended TiN(111)", "note": "Its cell has 79 Å², with an electrode strained by up to 1%. The film is reconstructed at the face that the polarisation points towards, which can move a barrier by several tenths of an eV. It has doubts on spin and a barrier that electrons in the film probably pin.", "r²SCAN+rVV10": 5.71, "PBEsol": 5.23, "LDA": 5.63, "RPBE": 4.85}, {"member": "W(110)", "note": "Its cell has 79 Å², with an electrode strained by up to 2%. The film is reconstructed at the face that the polarisation points towards, which can move a barrier by several tenths of an eV.", "r²SCAN+rVV10": 4.86, "PBEsol": 4.53, "LDA": 4.99, "RPBE": 4.03}], "agreement": {"margin": 0.05, "all methods": {"on_each_member's_sign": {"agree": 3, "disagree": 0}, "on_each_pair's_order": {"agree": 3, "disagree": 0}}, "PBEsol against r²SCAN+rVV10": {"on_each_member's_sign": {"agree": 3, "disagree": 0}, "on_each_pair's_order": {"agree": 3, "disagree": 0}, "mean_difference": -0.397, "mean_absolute_difference_as_percent_of_the_mean_size": 7.6, "mean_absolute_difference_in_changes_between_members_as_percent_of_their_mean_size": 17.6}, "LDA against r²SCAN+rVV10": {"on_each_member's_sign": {"agree": 3, "disagree": 0}, "on_each_pair's_order": {"agree": 3, "disagree": 0}, "mean_difference": 0.03, "mean_absolute_difference_as_percent_of_the_mean_size": 1.6, "mean_absolute_difference_in_changes_between_members_as_percent_of_their_mean_size": 24.7}, "RPBE against r²SCAN+rVV10": {"on_each_member's_sign": {"agree": 3, "disagree": 0}, "on_each_pair's_order": {"agree": 3, "disagree": 0}, "mean_difference": -0.84, "mean_absolute_difference_as_percent_of_the_mean_size": 16.2, "mean_absolute_difference_in_changes_between_members_as_percent_of_their_mean_size": 3.5}}}, {"quantity": "the energy of the change, with the film polarised downwards, in eV for each atom or OH added, removed or replaced, against the gases' molecules", "methods_and_checks": ["Each is a shorted, periodic stack at 0 K, relaxed in r²SCAN+rVV10 in VASP from one domain, with interfaces that the learned potential PET-MAD proposed. The other methods are single points on that structure. The electrodes are strained onto the film, by amounts and in cells that can differ between members. An alloy is one ordered arrangement. A stack with an electrode of pure Fe, Co or Ni has collinear spin, and any other has no spin, even if it's magnetic. These energies have no measured values to be checked against. Faces of nearly the same energy can have very different barriers, and the search can miss a lower one. Between HfO₂, Hf₀.₅Zr₀.₅O₂ and ZrO₂ on one electrode, beyond the usual shift between those films, 30% of the barriers differed by over 0.25 eV (14% of their mean), and the worst by 2.5 eV, which can reverse the change on switching. So such a difference may come from the face that was found, and not from the film or electrode."], "members": [{"member": "Mo(110)", "note": "Its cell has 79 Å², with an electrode strained by up to 2%. The film is reconstructed at the face that the polarisation points towards, which can move a barrier by several tenths of an eV. It has doubts on the k-mesh.", "r²SCAN+rVV10": 4.55, "PBEsol": 4.25, "LDA": 4.71, "RPBE": 3.7}, {"member": "Ti-ended TiN(111)", "note": "Its cell has 79 Å², with an electrode strained by up to 1%. The film is reconstructed at the face that the polarisation points towards, which can move a barrier by several tenths of an eV. It has doubts on spin and a barrier that electrons in the film probably pin.", "r²SCAN+rVV10": 5.82, "PBEsol": 5.41, "LDA": 5.94, "RPBE": 4.83}, {"member": "W(110)", "note": "Its cell has 79 Å², with an electrode strained by up to 2%. The film is reconstructed at the face that the polarisation points towards, which can move a barrier by several tenths of an eV.", "r²SCAN+rVV10": 4.44, "PBEsol": 4.19, "LDA": 4.67, "RPBE": 3.56}], "agreement": {"margin": 0.05, "all methods": {"on_each_member's_sign": {"agree": 3, "disagree": 0}, "on_each_pair's_order": {"agree": 2, "disagree": 0, "too_close_to_tell": 1}}, "PBEsol against r²SCAN+rVV10": {"on_each_member's_sign": {"agree": 3, "disagree": 0}, "on_each_pair's_order": {"agree": 3, "disagree": 0}, "mean_difference": -0.32, "mean_absolute_difference_as_percent_of_the_mean_size": 6.5, "mean_absolute_difference_in_changes_between_members_as_percent_of_their_mean_size": 11.6}, "LDA against r²SCAN+rVV10": {"on_each_member's_sign": {"agree": 3, "disagree": 0}, "on_each_pair's_order": {"agree": 2, "disagree": 0, "too_close_to_tell": 1}, "mean_difference": 0.17, "mean_absolute_difference_as_percent_of_the_mean_size": 3.4, "mean_absolute_difference_in_changes_between_members_as_percent_of_their_mean_size": 8.0}, "RPBE against r²SCAN+rVV10": {"on_each_member's_sign": {"agree": 3, "disagree": 0}, "on_each_pair's_order": {"agree": 3, "disagree": 0}, "mean_difference": -0.907, "mean_absolute_difference_as_percent_of_the_mean_size": 18.4, "mean_absolute_difference_in_changes_between_members_as_percent_of_their_mean_size": 10.1}}}]}